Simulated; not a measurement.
{"formula": "Cs2NaAmI6", "space_group": "Fm-3m", "property": "magnetic ground state among collinear orders", "method": {"name": "r²SCAN+rVV10", "program": "dft", "known_error": "On compounds of Ce, Yb and the actinides in our tests, it told rightly whether a magnet has a net moment or is an antiferromagnet in 29 of 41, and gave moments to 30 of 43 that have no magnetic order."}, "notes": ["The moments are spins alone, and a site's is that within a sphere whose radius is about 0.4 of its atom's shortest bond.", "The values with spin–orbit coupling rest on a further run, with no atom moved and the spins started along c. All the others leave it out.", "Nearly all the compounds of Am from which the hull is built are copies of like elements' compounds, so a missing competing phase is likelier than usual.", "A partly filled 5f shell has several states in r²SCAN, and a calculation can end in one that is up to 0.1 eV per atom above the lowest, with another gap and another ranking of the magnetic orders. In our tests against measurement, r²SCAN bound trivalent americium too weakly, by about 0.8 eV for each Am atom, and tetravalent by 0.4. So it can make americium divalent where it really isn't.", "The moments on americium are the spins alone, without the orbital moment. In trivalent americium, the usual kind, the orbital moment cancels the spin, so americium may really have no moment.", "r²SCAN puts the filled 5f levels of americium too high and the empty ones too low, so the real gap may be much wider than r²SCAN's, as it was by 1.5 to 2 eV in our tests of three dioxides."], "caution": "Some of these results are doubtful; see the notes after them.", "values": {"magnetic_order": "ferromagnetic", "kind_of_order_is_decided_in_this_method": false, "net_moment_μB_per_formula_unit": 6.0, "magnetisation_T": 0.15, "site_moments_μB": {"Am": 6.0, "I": -0.03}, "with_spin_orbit": {"sizes_of_spin_moments_μB": {"Am": 5.8}, "net_spin_moment_μB_per_formula_unit": 5.86}, "without_it_on_the_same_k_points": {"sizes_of_spin_moments_μB": {"Am": 6.0}, "net_spin_moment_μB_per_formula_unit": 6.0}, "list_of_orders_from_another_structure_or_filling": [{"order": "parallel spins", "energy_meV_per_magnetic_atom": 0}, {"order": "spins opposed in 1/3 of the Am–Am pairs at 8.57 Å", "energy_meV_per_magnetic_atom": 0.4}, {"order": "spins opposed in all of the Am–Am pairs at 8.57 Å", "energy_meV_per_magnetic_atom": 2.0}]}, "structure": {"cell": {"a": 12.218}, "sites": [["Cs", "8c", 0.25, 0.25, 0.25], ["Na", "4a", 0, 0, 0], ["Am", "4b", 0.5, 0.5, 0.5], ["I", "24e", 0.2501, 0, 0]], "relaxed_in": "r²SCAN+rVV10", "starting_structure": "a guess, made by putting other elements into another crystal's structure, with its cell estimated from like compounds, by learned potentials and a fit to DFT's volumes"}, "ground_state": {"method": "r²SCAN+rVV10", "program": "dft", "energy_above_hull_meV_per_atom": 21}, "notes_on_the_results": {"notes": ["By their coarse meshes of k-points, the list's energies can be several meV off.", "The runs in the list of orders had another structure, spin state or filling of the orbitals than the ground state, so their energies don't measure the coupling of its spins.", "The magnetic order is undecided, since the lowest states are too close to rank with confidence. One of them has opposed spins and no net moment, and the values are for another. The spins lie 8.6 Å or more apart and hardly couple, so they would be paramagnetic at all but the lowest temperatures.", "This is the lowest state found from ten collinear starts. The list's distances and energies, per Am, are from rougher runs with fewer k-points, on one structure close to the final one. With the two compared states relaxed and with the full k-points, the best other state lies 0.4 meV per Am higher. In the rougher runs, an opposed order at +2.0 meV per Am has a gap in r²SCAN+rVV10 that is 0.17 eV wider than parallel spins'.", "Parallel spins gain 124 meV per Am on leaving the crystal's symmetry, under which the electrons share a degenerate level's orbitals equally. That comes from filling some of those orbitals rather than others, together with the distortion, and mostly from the filling if the atoms hardly move.", "Spin–orbit coupling, which the search of orders leaves out, splits an f shell's levels by itself, so the real crystal may gain nothing by distorting.", "A distortion to a lower symmetry strains the crystal by up to 1.6% and shifts atoms by up to 0.02 Å, which is averaged out in the structure that is given."]}}